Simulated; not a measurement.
{"formula": "BiOBr", "space_group": "P4/nmm", "property": "the optical frequencies, with the atoms that move in each", "method": {"name": "lattice dynamics at Γ, starting from the crystal as relaxed in HSE06+D3", "program": "our DFT code", "run_in": "HSE06+D3", "as_run": ["Our DFT code calculated the vibrations at Γ by perturbation theory in HSE06+D3, for the relaxed crystal."], "in_general": "The harmonic frequencies at the zone centre of the primitive cell are calculated in the ground state's own method and magnetic order, for a metal or an insulator. They leave out the longitudinal shift, anharmonicity and the rest of the zone, so they can't show that a crystal is stable. Against 15 or more crystals' measurements, r²SCAN's and HSE06's highest frequency was typically 2 or 3% off, more if soft. Our DFT code gives the force constants, or VASP the forces on displaced atoms, from which our own scripts take them. The scripts impose the crystal's symmetry and the acoustic sum rule, and find the modes."}, "notes": ["Our DFT code calculated the vibrations at Γ by perturbation theory in HSE06+D3, for the relaxed crystal."], "values": {"lowest_optical_vibration_at_Γ_in_cm⁻¹": 68, "highest_vibration_at_Γ_without_the_longitudinal_shift_in_cm⁻¹": 485}, "structure": {"origin_choice": 2, "cell": {"a": 3.887, "c": 7.928}, "sites": [["Bi", "2c", 0.25, 0.25, 0.1562], ["O", "2a", 0.75, 0.25, 0], ["Br", "2c", 0.25, 0.25, 0.6522]], "relaxed_in": "HSE06+D3", "starting_structure": "a measured one from the Crystallography Open Database"}, "notes_on_the_results": {"notes": ["Optical vibrations at Γ in cm⁻¹, each with the element that has the largest share of its kinetic energy: 68 (×2, 70% Br), 69 (×2, 100% Bi), 101 (×2, 100% Br), 106 (73% Br), 122 (80% Br), 171 (80% Bi), 274 (×2, 94% O), 397 (100% O), 446 (×2, 100% O), 485 (95% O). In a polar crystal these are the transverse frequencies.", "Each element's frequency in cm⁻¹, if one of its atoms moved in every primitive cell, all in step, with the other atoms held, as a root mean square over sites and directions: Bi 96, O 391 and Br 101. That leaves out the forces between an atom and its own copies, the nearest 3.9 Å away, so an atom that moved alone could be far faster. The root mean square of all the frequencies at Γ, with the three acoustic ones as zero, is 240 cm⁻¹."]}, "run_times": {"this_calculation": ["Our DFT code, HSE06+D3 DFPT Γ-point phonons with their ground state (6 atoms, 128 k-points): 2.9 min on 16 vCPUs (AMD EPYC)."]}}